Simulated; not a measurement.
{"formula": "NbCoRuGa", "space_group": "F-43m", "property": "orbital make-up of the electronic states", "method": {"name": "r²SCAN, with Löwdin's projections of the states", "program": "our DFT code", "known_error": "In our tests on 61 crystals, our DFT code and VASP agreed within 0.05 eV on a centre and 1 point on a share nine times in ten, but another choice of orbitals often changes a share by 10 to 60% of itself, and typically moves a centre by 0.1 eV, or by 0.3 for an early metal's d and 0.7 for a metal's p."}, "notes": ["Our DFT code projects the states on free atoms' orbitals, made orthogonal by Löwdin's method, and our own script averages over energy, so counts and shares are approximate.", "A shell's centre is the mean energy of the middle 80% of its filled states, over all its element's atoms, and its marks are the means around their 10% and 90% points. Its count includes its share of the bonds, so a formally empty shell has one too.", "Energies are from the Fermi level, and states are counted down to −12 eV, or −17 for Nb 4d, Ga 4s and Ga 4p. A shell may have gaps between its marks, so its centre is a mean and needn't be a level. Weight in a distant band can pull a mark far out, and the centre too.", "Densities of states are of both spins, and are converged to about 5%, except beside narrow peaks and in dips. Those at the Fermi level are averaged over about 0.1 eV, so beside a steep edge they take in its tail.", "The rest of the states lies in shells that aren't named, such as most elements' outer s, or in no orbital, as between the atoms. Most metals' empty p shells aren't projected on, so their neighbours' counts and shares take in part of that weight.", "The remaining notes are on the crystal's structure and ground state.", "r²SCAN puts the magnetic metals Cr, Fe and Co too low in energy beside many of their compounds, so one that has been made can seem unstable, most of all where that element is among its competing phases.", "r²SCAN can give a metal moments that are too large, or that the real one lacks, and can choose the wrong order."], "structure": {"cell": {"a": 6.075}, "sites": [["Nb", "4a", 0, 0, 0], ["Co", "4c", 0.25, 0.25, 0.25], ["Ru", "4d", 0.75, 0.75, 0.75], ["Ga", "4b", 0.5, 0.5, 0.5]], "relaxed_in": "r²SCAN", "starting_structure": "a calculated one from the Alexandria database"}, "values": {"filled_shells": {"Nb 4d": {"electrons_per_atom": 4.1, "centre_eV": -3.24, "lower_mark_eV": -5.9, "upper_mark_eV": -1.2}, "Co 3d": {"electrons_per_atom": 7.8, "centre_eV": -2.44, "lower_mark_eV": -4.1, "upper_mark_eV": -1.0}, "Ru 4d": {"electrons_per_atom": 7.4, "centre_eV": -2.84, "lower_mark_eV": -5.0, "upper_mark_eV": -1.2}, "Ga 4s": {"electrons_per_atom": 1.1, "centre_eV": -7.77, "lower_mark_eV": -9.0, "upper_mark_eV": -2.9}, "Ga 4p": {"electrons_per_atom": 2.4, "centre_eV": -3.8, "lower_mark_eV": -5.8, "upper_mark_eV": -1.1}}, "states_at_the_fermi_level_per_eV_per_atom": 0.36, "mean_states_per_eV_per_atom_in_ranges_from_the_fermi_level": {"−1.5 to 0 eV": 0.71, "−0.3 to 0 eV": 0.32, "0 to 0.3 eV": 0.49, "0 to 1.5 eV": 0.68}, "shares_at_the_fermi_level_percent": {"Nb 4d": 31, "Co 3d": 27, "Ru 4d": 23, "Ga 4p": 13, "Ga 4s": 1, "the rest": 6}, "states_at_the_fermi_level_per_eV_per_atom_of_its_element": {"Nb 4d": 0.44, "Co 3d": 0.38, "Ru 4d": 0.33, "Ga 4s": 0.011, "Ga 4p": 0.19}}, "ground_state": {"method": "r²SCAN", "program": "our DFT code", "energy_above_hull_meV_per_atom": 67, "magnetic_order": "antiferromagnetic"}, "notes_on_the_results": {"notes": ["Within 1.5 eV of the Fermi level the density of states, per eV and atom and averaged over about 0.1 eV, is highest (1.80) at +1.25 eV. Within 1.5 eV of the Fermi level it is lowest (0.063) at +0.70 eV.", "The remaining notes are on the crystal's structure and ground state.", "The crystal's relaxation began in space group I-4m2 with 4 atoms in the primitive cell, and ended within 0.03 Å of the higher symmetry of space group F-43m."]}, "run_times": {"this_property": ["Our DFT code, r²SCAN single point with density of states (8 atoms, 384 k-points, 2,475-point k-mesh for the density of states, spin-polarised): 28 s on 16 vCPUs (AMD EPYC)."]}}